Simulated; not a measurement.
{"formula": "C14H13ClN2PdS", "space_group": "P-1", "property": "effective masses", "method": {"name": "r²SCAN+rVV10 without spin–orbit coupling or phonons, as the bare bands' conductivity masses, averaged over each edge's carriers at 300 K", "program": "The DFT code and BoltzTraP2 26.3.1"}, "notes": ["A carrier's mass is the harmonic mean over directions.", "The distance to the next band is the least at one k-point, among the states within 0.1 eV of the edge.", "A density-of-states mass gives the effective density of states at 300 K, and can lie under the conductivity mass where a band isn't parabolic.", "Values are capped at 50 mₑ. A heavier mass is only rough, and the interpolation's noise can make it far too light.", "Coordinates of k are in the reciprocal axes of the conventional cell."], "caution": "The crystal's structure or ground state is in some doubt; see the notes after the results.", "structure": {"cell": {"a": 7.122, "b": 8.714, "c": 11.142, "alpha": 104.97, "beta": 94.36, "gamma": 98.05}, "sites": [["N", "2i", 0.2215, 0.0818, 0.0221], ["N", "2i", 0.2614, 0.9399, 0.9858], ["H", "2i", 0.0525, 0.1588, 0.5651], ["H", "2i", 0.1144, 0.4359, 0.3768], ["H", "2i", 0.0631, 0.4679, 0.8667], ["H", "2i", 0.0966, 0.3653, 0.5704], ["H", "2i", 0.1485, 0.3618, 0.151], ["H", "2i", 0.2236, 0.9699, 0.3972], ["H", "2i", 0.2888, 0.2615, 0.5911], ["H", "2i", 0.2129, 0.3727, 0.9513], ["H", "2i", 0.2458, 0.3678, 0.7942], ["H", "2i", 0.2408, 0.0875, 0.8024], ["H", "2i", 0.2962, 0.9693, 0.5832], ["H", "2i", 0.3742, 0.6948, 0.5177], ["H", "2i", 0.4175, 0.5426, 0.6762], ["Pd", "2i", 0.2889, 0.8113, 0.1071], ["C", "2i", 0.1483, 0.2512, 0.539], ["C", "2i", 0.142, 0.3166, 0.3314], ["C", "2i", 0.1627, 0.2069, 0.4015], ["C", "2i", 0.1588, 0.2752, 0.2046], ["C", "2i", 0.2028, 0.0538, 0.3424], ["C", "2i", 0.1975, 0.1222, 0.1467], ["C", "2i", 0.2203, 0.0087, 0.2164], ["C", "2i", 0.2055, 0.4392, 0.881], ["C", "2i", 0.2777, 0.9682, 0.773], ["C", "2i", 0.2931, 0.8799, 0.8607], ["C", "2i", 0.306, 0.9001, 0.6506], ["C", "2i", 0.3424, 0.7255, 0.8248], ["C", "2i", 0.3512, 0.7456, 0.614], ["C", "2i", 0.3724, 0.6594, 0.7016], ["S", "2i", 0.383, 0.62, 0.9389], ["Cl", "2i", 0.3317, 0.6842, 0.2635]], "relaxed_in": "r²SCAN+rVV10", "starting_structure": "a measured one from the Crystallography Open Database"}, "values": {"electron_mass_mₑ": 12, "electron_masses_by_direction_mₑ": {"along a": 4.1, "at 5° from c": "over 50", "at 2° from the normal to the ac plane": "over 50"}, "electron_density_of_states_mass_mₑ": 9.0, "effective_density_of_conduction_states_at_300_K_per_cm3": 6.8e+20, "conduction_bottom_at": "zone-boundary point k = (0, 0.5, 0)", "distance_to_the_next_conduction_band_eV": 0.1, "hole_mass_mₑ": 7.7, "hole_masses_by_direction_mₑ": {"at 10° from [1−10]": 3.4, "at 2° from [110]": 14, "at 3° from the normal to the ab plane": 35}, "hole_density_of_states_mass_mₑ": 7.2, "effective_density_of_valence_states_at_300_K_per_cm3": 4.8e+20, "valence_top_at": "zone-boundary point k = (0, 0, 0.5)", "distance_to_the_next_valence_band_eV": 0.03}, "ground_state": {"method": "r²SCAN+rVV10", "program": "dft", "energy_above_hull_meV_per_atom": 259, "magnetic_order": "none"}, "notes_on_the_results": {"notes": ["Electrons, whose edge lies at the zone-boundary point k = (0, 0.5, 0): 4.12 mₑ along a, 80 at 5° from c and 390 at 2° from the normal to the ac plane, with a harmonic mean of 11.6. Their density-of-states mass, with all bands and valleys, is 9.02 mₑ. At the edge's own wavevector, the next band lies 0.30 eV higher. Among the states within 0.1 eV of the edge, that vertical distance falls to about 0.10 eV.", "The remaining notes are on the crystal's structure and ground state.", "In our tests on crystals of molecules, so narrow a gap in r²SCAN+rVV10 was typically 25 to 40% narrower than HSE06's."], "on_the_method": {"known_error": "We have no test on crystals of molecules or on bands as narrow as its electrons' and holes', whose masses depend strongly on the functional, and whose real carriers often hop as small polarons."}}, "run_times": {"this_property": ["r²SCAN+rVV10 single point with band energies, 5 runs (64 atoms, 18 k-points): from 19 s (bands at 1 k-point) to 80 s (bands at 320 k-points) on 16 vCPUs, summing to 3.9 min.", "BoltzTraP2, band interpolation and Boltzmann transport (64 atoms, 7 bands, 275 irreducible k-points): 3 s on 4 vCPUs (Intel Xeon).", "Together these used 63 vCPU-minutes."]}}